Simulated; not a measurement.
{"formula": "Sr2CrVO6", "space_group": "Fm-3m", "property": "band gap and magnetic moments under pressure", "method": {"name": "r²SCAN+U (U = 1 eV on Cr and 1 eV on V), from cells of slightly less and more volume with the shape and atoms relaxed, at 0 K", "program": "dft", "known_error": "In our tests of r²SCAN on nine mostly stiff crystals without moments, the gap's dE/d ln V was on average 1.0 eV from the measured one and its dE/dP 7 meV per GPa, though a soft crystal's error per GPa can be many times that, and those tests say nothing of a magnet's slopes."}, "notes": ["The remaining notes are on the crystal's structure and ground state.", "In our tests on oxides, the gap in r²SCAN with a U missed measured ones by 0.5 eV on average, and was about as often too wide as too narrow.", "r²SCAN+U can choose the wrong magnetic order, or give one to a crystal that really has none."], "values": {"gap_slope_with_pressure_meV_per_GPa": -14.2, "gap_slope_with_log_volume_eV": 2.64, "least_direct_gap_slope_with_log_volume_eV": 1.99, "log_moment_slope_with_log_volume": 0.34, "hydrostatic_bulk_modulus_GPa": 185}, "structure": {"cell": {"a": 7.679}, "sites": [["Sr", "8c", 0.25, 0.25, 0.25], ["Cr", "4a", 0, 0, 0], ["V", "4b", 0.5, 0.5, 0.5], ["O", "24e", 0.2556, 0, 0]], "relaxed_in": "r²SCAN+U (U = 1 eV on Cr and 1 eV on V)", "starting_structure": "a calculated one from the Alexandria database"}, "ground_state": {"method": "r²SCAN+U", "program": "dft", "energy_above_hull_meV_per_atom": 50, "band_gap_eV": 0.83, "magnetic_order": "antiferromagnetic"}, "notes_on_the_results": {"notes": ["With 2% less and more volume (steps of 0.02 in ln V), and the shape and atoms relaxed, in the same magnetic order, the pressure changes by +3.87 and −3.54 GPa, which is a bulk modulus of 185 GPa.", "The r²SCAN+U gap changes by −53 meV when squeezed and by +52 meV when stretched, so dE/d ln V is 2.64 eV and dE/dP is −14.2 meV per GPa.", "The least direct gap changes by −40 meV when squeezed and by +39 meV when stretched, so its dE/d ln V is 1.99 eV and its dE/dP is −10.8 meV per GPa.", "The integral of the spin density's size, which is 0.30 μB per atom, changes by −0.68% when squeezed and by +0.67% when stretched, so d ln m/d ln V is 0.34."]}, "run_times": {"this_property": ["r²SCAN+U relaxation in a fixed cell, 5 runs (20 atoms, 245 k-points, spin-polarised): from 12 s (1 step) to 21 s (3 steps) on 16 vCPUs (AMD EPYC), summing to 77 s.", "r²SCAN+U single point with band energies, 3 runs (20 atoms, 245 k-points, bands at 30 k-points, spin-polarised): 11 to 14 s each on 16 vCPUs (AMD EPYC), summing to 36 s.", "Together these used 30 vCPU-minutes."]}}